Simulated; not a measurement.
{"formula": "Y8PtSe3S4", "space_group": "R-3m", "property": "optical response and colour of a metal", "method": {"name": "r²SCAN", "program": "dft", "known_error": "In our tests on 21 metals, its reflectance near 633 nm missed the measured one by 4 percentage points in the median, but by 19 to 28 in copper, TiN and AuAl₂, and in an earlier test by 38 in VN."}, "notes": ["The spectrum is that of independent particles, without local fields or spin–orbit coupling. The free electrons' damping isn't calculated, but taken as 0.1 eV. The transitions between bands are smeared by 0.1 eV, and their lifetimes, which would smooth peaks and dips, are left out.", "A reflectance is a flat surface's at normal incidence, and the colour is that of its mirror reflection in daylight. They and ε are means over polarisations. The film is free-standing and has that mean ε, and the sunlight is AM1.5G. The sphere is far smaller than the wavelength, and a value for a range is a mean over photon energy.", "The lowest plasmon is taken as the first energy at which ε₁ rises through zero with an ε₂ under 2, or under 5 if that zero is sharp. The strongest peak of energy loss can lie far higher. Over 8 eV ε₁ often grazes zero, so the plasmon can be many eV wide, and another zero could have counted. Its energy hasn't been tested against measurement."], "values": {"unscreened_plasma_energy_of_free_electrons_eV": 2.67, "least_unscreened_plasma_energy_over_polarisations_eV": 2.27, "polarisation_of_plasmon_and_onset": "across c", "lowest_plasmon_eV": 16.86, "interband_onset_eV": null, "reflectance_percent": {"450 nm": 30, "550 nm": 36, "633 nm": 43, "650 nm": 46}, "permittivity_at_633_nm": {"ε1": -2.0, "ε2": 6.4}, "interband_ε2": {"0.5 eV": 51, "0.75 eV": 42, "1 eV": 29, "1.25 eV": 18, "1.5 eV": 10, "2 eV": 6.2, "3 eV": 3.0, "5 eV": 5.6}, "plasmonic_quality_−ε1/ε2_at_633_nm": 0.32, "colour_CIELAB": {"L*": 67, "a*": 1, "b*": 9, "C*": 9}, "sunlight_absorbed_by_an_opaque_piece_percent": 49, "daylight_through_a_10_nm_film_percent": 54, "width_of_hyperbolic_range_eV": 0.0, "absorption_of_a_small_sphere_in_water_um2_per_um3": {"400 to 700 nm": 34, "700 to 1350 nm": 10}, "mean_interband_ε2_from_800_to_2500_nm": 29}, "structure": {"cell": {"a": 8.021, "c": 19.618}, "sites": [["Y", "6c", 0, 0, 0.2433], ["Y", "18h", 0.1605, 0.8395, 0.0851], ["Pt", "3a", 0, 0, 0], ["Se", "9e", 0.5, 0, 0], ["S", "3b", 0, 0, 0.5], ["S", "9d", 0.5, 0, 0.5]], "relaxed_in": "r²SCAN", "starting_structure": "a calculated one from the Alexandria database"}, "ground_state": {"method": "r²SCAN", "program": "dft", "energy_above_hull_meV_per_atom": 15, "magnetic_order": "none"}, "notes_on_the_results": {"notes": ["The free electrons' plasma energy is 2.67 eV (2.9 across c and 2.3 along c). The plasmon is given for light polarised across c, where the crystal conducts best. That polarisation's ε₁ first rises through zero at 2.17 eV, but with an ε₂ of 5.6 that is too damped to count as a plasmon. The lowest zero that is sharp, or has little loss, is the plasmon at 16.86 eV.", "Up to 8 eV, the mean ε₂ of the transitions between bands has a local peak of 8.4 at 6.0 eV. For light polarised across c, the ε₂ of the transitions between bands is already over 1 at 0.3 eV, the lowest energy that is looked at, so no onset is given. A clear window, in which it stays under 1 just above the plasmon, is looked for only where the plasmon lies under 5 eV.", "At 633 nm, depending on the polarisation, it reflects 40% across c and 49% along c, a contrast of 9 points.", "Between 0.5 and 5 eV, a small sphere of it in water absorbs with its most prominent peak at 2.76 eV, where its cross-section for each volume is 44 μm² per μm³ and ε is −0.54 + 4.2i for the polarisation that absorbs most. The sphere's plasmon needs ε₁ near −3.5 and a small ε₂.", "From 2.18 eV to 2.48 eV, ε₁ is negative for one polarisation and positive for another, and that is the widest of several such stretches. But to count as hyperbolic it has to be larger in size than ε₂ in both, and no such range is 0.05 eV wide. Within that stretch it comes nearest at 2.32 eV, where ε is 0.46 + 5.9i across c and −1.4 + 7.1i along c."]}, "run_times": {"this_property": ["r²SCAN single point with independent-particle optics (16 atoms, 6×6×6 k-mesh, 237 bands, k·p interpolation between the k-points): 3.8 min on 4 vCPUs (AMD EPYC)."]}}